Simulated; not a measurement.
{"subject": "A step of wet etching: the Hf–O bond of Hf(OH)₃–OHf(OH)₃, attacked in water by H₃PO₄, with 6 further water molecules", "context": "The cluster is a free molecule that stands for one site of HfO₂, with no lattice to hold it. A metal starts with at most four neighbours here, fewer than it has in many solids, and so may react far more easily than its film. Its levels include its uptake of water, which is taken to be fast, so they aren't like for like with a nonmetal's. It can take up only the case's own few waters, which it shares with any second metal, so it may still have too few. The etchant is met in hot phosphoric acid. Clusters and etchants are crossed systematically, so this needn't be a workable etch, and one step's rate isn't a film's etch rate.", "cluster_smiles": "[OH][Hf]([OH])([OH])[O:2][Hf:1]([OH])([OH])[OH]", "etchant_smiles": "[OH:3]P(O)(O)=O", "numbered_atoms": "1 is the centre, 2 leaves it, and 3 or an atom like it attacks. Protons on N, O, S and halogens are free to move, so the names are of the starting forms.", "total_charge": 0, "method": {"search": "A learned potential (OrbMol-v2), with a correction for the solvent that we fitted to DFT, searched at random for the complexes, intermediates and saddles, with protons passing directly or by way of the other molecules. It kept only paths on which the named etchant breaks the named bond, though a water may bind the centre too, and which leave the cluster's other bonds whole. So an attack by another of the molecules, on another bond or on a capping group may be faster. It also left out structures with a further bridge to a metal, which can be much lower. Most of that search ran on a quicker network that we taught to copy the potential, which then refined the lowest. A second search tried more of the waters on each metal, and other ways of sharing them and their protons, at the minima and saddles of the likelier paths, and a third did so again at those that then seemed to decide the barrier. DFT converged those that seemed clearly lower, and ωB97M-V chose among them. B3LYP-D4 binds each of a metal's ligands about 10 kJ/mol more weakly than ωB97M-V. That, and its liking for H₃O⁺, were then allowed for in choosing those forms, the paths and the side wells. All structures are closed shells, so no path by way of radicals, or of the solid's own electrons and holes, was searched.", "structures_and_vibrations": "B3LYP-D4 in PySCF, in a C-PCM continuum of water with SMD's radii (but at least 2 Å for metals), then converged the lowest candidates, followed each saddle downhill to both its ends by relaxations in short steps, and gave the vibrations, by differences of its forces. Its basis is def2-SVP on H to F, and def2-TZVP on heavier atoms without the main groups' f functions, with diffuse functions on N, chalcogens and halogens. Every structure, vibration and energy here is from DFT or beyond. ", "energies": "Final energies are single points by PySCF, in the def2-TZVPD basis with density fitting, in SMD's continuum of water at 25 °C, with SMD18's radii for Br and I and at least 2 Å for each metal. Elements past Kr have def2's scalar-relativistic core potentials, and there is no other relativity, no spin–orbit coupling and no counterpoise correction. The second continuum is C-PCM, with 1.2 times the van der Waals radii (1.32 Å for H, and at least 2.4 Å for metals) and no surface tensions. The values in a vacuum are on the same structures. There most ions with two or more negative charges don't bind their last electrons, which only the basis holds in. CCSD(T) is a composite estimate of its basis limit in a vacuum, with ωB97M-V's solvation energy added: Hartree–Fock in quadruple zeta, MP2's correlation extrapolated from triple and quadruple zeta (both by PySCF), and Psi4's DLPNO-CCSD(T) less its local MP2 in triple zeta, with its normal cut-offs, but for a tight one on pairs and looser ones on triples. The bases are jun-cc-pV(n+d)Z for H, B to F and Al to Cl, cc-pwCVnZ for the d block, and aug-cc-pwCVnZ less its highest diffuse shell for the heavier p block, with core potentials from Cu on. The d block's outer cores and the heavier p block's d shells are correlated, and other cores are frozen. On 14 small reactions of ours, the local approximation was 0.014 eV (0.6% of their mean size) from canonical CCSD(T) on average, and at most 0.04 eV (3%), and bound every complex a little too weakly.", "charges_and_bond_orders": "Charges, Wiberg's bond orders (both in intrinsic atomic orbitals) and frontier levels are ωB97M-V's in SMD. Atoms are numbered by their lines in that point's own structure, and angles are in degrees.", "free_energies": "A free energy adds to each method's energy the zero-point and thermal terms of a rigid rotor and harmonic oscillator, with Grimme's free-rotor entropy for soft modes, at 1 mol/L. Each state is the lowest arrangement that was found for it, with no symmetry number or entropy of conformers, so values are for one bond. Changes of conformer and of hydrogen bonds, the moves of protons away from an intermediate's centre or within the reactants' and products' complexes, and a metal's uptake of water are all taken to be fast.", "barriers_and_rates": "The barrier is the largest rise in free energy along the path, from the separate reactants, their complex, or any intermediate that is reached before that rise's top. B3LYP-D4, with estimated thermal terms, judges which minima off the path are so reached. But where such a minimum seemed deep enough to raise the barrier, and its way in lay within about 30 kJ/mol of that top, ωB97M-V at 25 °C settles it for all methods. Every method's barrier is along the path that is lowest by ωB97M-V, which needn't be its own lowest. Rates are Eyring's, with no tunnelling or recrossing. The continuum is that of pure water at 25 °C at every temperature, which is a rough stand-in for a hot or concentrated bath, and its own entropy is counted in the energy. Bringing molecules together costs a gas's entropy here, so a barrier from the separate reactants probably grows too fast with temperature, by roughly 15 kJ/mol in 100 K, and these rates give no reliable activation energy."}, "known_errors": "These calculations missed their check against measurements, in every method. On 31 measured rates of molecules in water, ωB97M-V's barriers are 13 kJ/mol (17%) off on average, which is over a hundredfold in rate. It orders 49 of 53 clearly different pairs of molecules' rates rightly, but its differences are about as far off as the measured ones are large. Against 19 etch rates of Si, Ge and their compounds, each taken as one site's barrier, it's 27 kJ/mol (30%) off, and orders only 16 of 21 clear pairs rightly, so it doesn't predict selectivities. Its 22 activation energies are 30 kJ/mol (51%) too low on average. No molecule tested an oxidation, fluoride's attack on Si, or any bond of Si or Ge but Si–O, and nothing tested HfO₂, ZrO₂, a low-k film or any III–V compound but AlN. For metals, ωB97M-V's barriers are 15 kJ/mol (29%) too low on average for eight exchanges on dissolved Al and Ga. Against nine etch rates of metals' oxides they are 44 (54%) too low, and order only 8 of 14 clear pairs rightly. In our own tests, three new searches in place of the one, with an earlier and less thorough way of following them up, moved 102 barriers by 4 kJ/mol (6%) on average, 13 of them by over 10, and by at most 26. Converging and vibrating the structures again in a triple-zeta basis on every atom moved 21 smaller cases' barriers by 1.2 kJ/mol (1.4%) on average, and by at most 4. The forces leave out the grid's response. Adding it, on a finer grid, moved 34 structures' free energies by 0.3 kJ/mol on average (0.4% of a typical barrier), and by at most 3.", "separate_reactants": {"about": "The zero of every level is the cluster alone at 1 mol/L, and the etchant together with its waters at 1 mol/L, each in the continuum. Its metal has taken up no more water there, so the other levels include any that it then binds.", "cluster": {"centre": "Hf6", "centre's_charge": 1.86, "centre's_neighbours": [{"atoms": "Hf6–O5", "group": "O(Hf), which leaves", "length_ang": 1.968, "bond_order": 0.92, "charge": -0.86, "hydrogen_bonds_accepted": 0}, {"atoms": "Hf6–O7", "group": "OH", "length_ang": 1.984, "bond_order": 0.88, "charge": -0.87, "hydrogen_bonds_accepted": 0, "angle_from_the_leaving_atom": 113}, {"atoms": "Hf6–O8", "group": "OH", "length_ang": 2.009, "bond_order": 0.8, "charge": -0.87, "hydrogen_bonds_accepted": 1, "angle_from_the_leaving_atom": 103}, {"atoms": "Hf6–O9", "group": "OH", "length_ang": 1.998, "bond_order": 0.85, "charge": -0.88, "hydrogen_bonds_accepted": 0, "angle_from_the_leaving_atom": 109}], "highest_filled_eV": -10.87, "lowest_empty_eV": 0.514}, "etchant_with_its_waters": {"molecules": "H₃PO₄ + 6 H₂O", "highest_filled_eV": -11.023}}, "mechanism": "binding first: the metal takes a new group, beside its waters or in place of one, and the bond breaks afterwards", "lowest_path_found": [{"point": "the reactants' complex", "molecules": "Hf₂H₁₅O₁₁⁺ + H₂PO₄⁻ + 2 H₂O", "free_energy_at_25_C_kJ_per_mol": {"ωB97M-V": -150.0, "PBE0-D3(BJ)": -120.1, "r²SCAN-D4": -137.6, "LC-ωPBE-D3(BJ)": -147.5, "ωB97M-V in C-PCM": -171.1}, "energy_without_thermal_terms_by_ωB97M-V_kJ_per_mol": -248.6, "centre": "Hf6", "centre's_charge": 1.75, "centre's_neighbours": [{"atoms": "Hf6–O5", "group": "OH(Hf), which leaves", "length_ang": 2.154, "bond_order": 0.49, "charge": -0.82, "hydrogen_bonds_accepted": 0}, {"atoms": "Hf6–O7", "group": "OH", "length_ang": 2.036, "bond_order": 0.76, "charge": -0.84, "hydrogen_bonds_accepted": 1, "angle_from_the_leaving_atom": 87}, {"atoms": "Hf6–O8", "group": "OH₂", "length_ang": 2.301, "bond_order": 0.33, "charge": -0.72, "hydrogen_bonds_accepted": 0, "angle_from_the_leaving_atom": 81}, {"atoms": "Hf6–O9", "group": "OH", "length_ang": 1.994, "bond_order": 0.9, "charge": -0.84, "hydrogen_bonds_accepted": 0, "angle_from_the_leaving_atom": 164}, {"atoms": "Hf6–O15", "group": "OH₂", "length_ang": 2.279, "bond_order": 0.36, "charge": -0.72, "hydrogen_bonds_accepted": 0, "angle_from_the_leaving_atom": 83}, {"atoms": "Hf6–O16", "group": "OH", "length_ang": 2.051, "bond_order": 0.7, "charge": -0.83, "hydrogen_bonds_accepted": 1, "angle_from_the_leaving_atom": 95}]}, {"point": "saddle 1", "what": "Between the two ends of its descents, Hf6–O14 forms.", "unstable_mode_per_cm": "100i", "that_mode_mostly_changes": ["Hf6–O14"], "free_energy_at_25_C_kJ_per_mol": {"ωB97M-V": -116.8, "PBE0-D3(BJ)": -72.3, "r²SCAN-D4": -103.2, "LC-ωPBE-D3(BJ)": -109.4, "ωB97M-V in C-PCM": -144.9}, "energy_without_thermal_terms_by_ωB97M-V_kJ_per_mol": -229.0, "centre": "Hf6", "centre's_charge": 1.75, "centre's_neighbours": [{"atoms": "Hf6–O5", "group": "OH(Hf), which leaves", "length_ang": 2.178, "bond_order": 0.47, "charge": -0.8, "hydrogen_bonds_accepted": 0}, {"atoms": "Hf6–O7", "group": "OH₂", "length_ang": 2.284, "bond_order": 0.37, "charge": -0.7, "hydrogen_bonds_accepted": 0, "angle_from_the_leaving_atom": 80}, {"atoms": "Hf6–O8", "group": "OH", "length_ang": 2.064, "bond_order": 0.7, "charge": -0.85, "hydrogen_bonds_accepted": 1, "angle_from_the_leaving_atom": 90}, {"atoms": "Hf6–O9", "group": "OH₂", "length_ang": 2.259, "bond_order": 0.38, "charge": -0.72, "hydrogen_bonds_accepted": 0, "angle_from_the_leaving_atom": 83}, {"atoms": "Hf6–O14", "group": "O(P)", "length_ang": 2.794, "bond_order": 0.16, "charge": -1.05, "hydrogen_bonds_accepted": 1, "angle_from_the_leaving_atom": 78}, {"atoms": "Hf6–O15", "group": "OH₂", "length_ang": 2.365, "bond_order": 0.31, "charge": -0.71, "hydrogen_bonds_accepted": 0, "angle_from_the_leaving_atom": 74}, {"atoms": "Hf6–O16", "group": "OH₂", "length_ang": 2.307, "bond_order": 0.34, "charge": -0.71, "hydrogen_bonds_accepted": 0, "angle_from_the_leaving_atom": 134}, {"atoms": "Hf6–O17", "group": "OH", "length_ang": 2.026, "bond_order": 0.83, "charge": -0.86, "hydrogen_bonds_accepted": 0, "angle_from_the_leaving_atom": 149}]}, {"point": "intermediate 1", "what": "an intermediate with the bond whole, and a new group other than water on the metal", "molecules": "Hf₂H₁₅PO₁₄ + 3 H₂O", "free_energy_at_25_C_kJ_per_mol": {"ωB97M-V": -172.7, "PBE0-D3(BJ)": -141.9, "r²SCAN-D4": -159.8, "LC-ωPBE-D3(BJ)": -170.9, "ωB97M-V in C-PCM": -205.2}, "energy_without_thermal_terms_by_ωB97M-V_kJ_per_mol": -269.7, "centre": "Hf6", "centre's_charge": 1.73, "centre's_neighbours": [{"atoms": "Hf6–O5", "group": "OH(Hf), which leaves", "length_ang": 2.131, "bond_order": 0.53, "charge": -0.79, "hydrogen_bonds_accepted": 0}, {"atoms": "Hf6–O7", "group": "OH", "length_ang": 1.992, "bond_order": 0.88, "charge": -0.85, "hydrogen_bonds_accepted": 0, "angle_from_the_leaving_atom": 94}, {"atoms": "Hf6–O8", "group": "OH₂", "length_ang": 2.222, "bond_order": 0.41, "charge": -0.7, "hydrogen_bonds_accepted": 0, "angle_from_the_leaving_atom": 171}, {"atoms": "Hf6–O9", "group": "OH", "length_ang": 2.04, "bond_order": 0.75, "charge": -0.84, "hydrogen_bonds_accepted": 1, "angle_from_the_leaving_atom": 93}, {"atoms": "Hf6–O13", "group": "O(P)", "length_ang": 2.058, "bond_order": 0.65, "charge": -0.95, "hydrogen_bonds_accepted": 0, "angle_from_the_leaving_atom": 94}, {"atoms": "Hf6–O18", "group": "OH₂", "length_ang": 2.284, "bond_order": 0.34, "charge": -0.72, "hydrogen_bonds_accepted": 0, "angle_from_the_leaving_atom": 84}]}, {"point": "held point 1", "what": "No clearly lower saddle was found for this part, in which Hf6–O5 breaks. So B3LYP-D4 held that bond at a series of lengths, and relaxed each structure from its neighbour, starting from an arrangement that the learned potential had searched for. This is that scan's highest point.", "scan's_lengths_ang": [2.29, 2.43, 2.59, 2.76, 2.92, 3.08, 3.24], "scan's_B3LYP-D4_energies_above_a_minimum_with_the_bond_whole_kJ_per_mol": [36.8, 37.9, 43.1, 45.8, 46.0, 46.7, 46.4], "free_energy_at_25_C_kJ_per_mol": {"ωB97M-V": -120.6, "PBE0-D3(BJ)": -94.6, "r²SCAN-D4": -112.5, "LC-ωPBE-D3(BJ)": -118.0, "ωB97M-V in C-PCM": -150.2}, "energy_without_thermal_terms_by_ωB97M-V_kJ_per_mol": -216.8, "centre": "Hf6", "centre's_charge": 1.77, "centre's_neighbours": [{"atoms": "Hf6–O5", "group": "OH(Hf), which leaves", "length_ang": 3.079, "bond_order": 0.08, "charge": -0.81, "hydrogen_bonds_accepted": 1}, {"atoms": "Hf6–O7", "group": "OH", "length_ang": 1.997, "bond_order": 0.86, "charge": -0.86, "hydrogen_bonds_accepted": 0, "angle_from_the_leaving_atom": 71}, {"atoms": "Hf6–O8", "group": "OH", "length_ang": 1.99, "bond_order": 0.9, "charge": -0.85, "hydrogen_bonds_accepted": 0, "angle_from_the_leaving_atom": 167}, {"atoms": "Hf6–O9", "group": "OH", "length_ang": 2.04, "bond_order": 0.72, "charge": -0.86, "hydrogen_bonds_accepted": 1, "angle_from_the_leaving_atom": 72}, {"atoms": "Hf6–O13", "group": "O(P)", "length_ang": 2.108, "bond_order": 0.57, "charge": -0.96, "hydrogen_bonds_accepted": 0, "angle_from_the_leaving_atom": 101}, {"atoms": "Hf6–O18", "group": "OH₂", "length_ang": 2.226, "bond_order": 0.4, "charge": -0.72, "hydrogen_bonds_accepted": 0, "angle_from_the_leaving_atom": 73}]}, {"point": "the products' complex", "molecules": "HfH₈PO₉⁻ + HfH₉O₆⁺ + 2 H₂O", "free_energy_at_25_C_kJ_per_mol": {"ωB97M-V": -160.4, "PBE0-D3(BJ)": -130.3, "r²SCAN-D4": -150.6, "LC-ωPBE-D3(BJ)": -159.8, "ωB97M-V in C-PCM": -193.1}, "energy_without_thermal_terms_by_ωB97M-V_kJ_per_mol": -252.9, "centre": "Hf6", "centre's_charge": 1.72, "centre's_neighbours": [{"atoms": "Hf6–O5", "group": "OH₂(Hf), which leaves", "length_ang": 3.866, "bond_order": 0, "charge": -0.73, "hydrogen_bonds_accepted": 0}, {"atoms": "Hf6–O7", "group": "OH", "length_ang": 2.086, "bond_order": 0.62, "charge": -0.81, "hydrogen_bonds_accepted": 2}, {"atoms": "Hf6–O8", "group": "OH", "length_ang": 2.046, "bond_order": 0.72, "charge": -0.83, "hydrogen_bonds_accepted": 1}, {"atoms": "Hf6–O9", "group": "OH", "length_ang": 1.996, "bond_order": 0.88, "charge": -0.85, "hydrogen_bonds_accepted": 0}, {"atoms": "Hf6–O14", "group": "O(P)", "length_ang": 2.066, "bond_order": 0.63, "charge": -0.95, "hydrogen_bonds_accepted": 0}, {"atoms": "Hf6–O15", "group": "OH₂", "length_ang": 2.272, "bond_order": 0.35, "charge": -0.72, "hydrogen_bonds_accepted": 0}, {"atoms": "Hf6–O20", "group": "OH₂", "length_ang": 2.247, "bond_order": 0.39, "charge": -0.71, "hydrogen_bonds_accepted": 0}]}], "barrier": {"at_25_C_kJ_per_mol": {"ωB97M-V": 52.1, "PBE0-D3(BJ)": 47.9, "r²SCAN-D4": 47.2, "LC-ωPBE-D3(BJ)": 52.9, "ωB97M-V in C-PCM": 57.2}, "range_over_the_methods_kJ_per_mol": 10.0, "that_range_as_percent_of_ωB97M-V's_barrier": 19, "by_ωB97M-V_it_runs": "from intermediate 1 to held point 1", "its_parts_by_ωB97M-V_kJ_per_mol": {"energy_in_a_vacuum": 13.3, "the_continuum": 39.6, "zero_point_energy": -1.9, "thermal_enthalpy": -1.2, "minus_T_times_entropy": 2.3}, "the_same_rise_by_the_structures'_B3LYP-D4_kJ_per_mol": 45.9}, "rates": [{"celsius": 25, "barrier_by_ωB97M-V_kJ_per_mol": 52.1, "log10_of_the_rate_per_second_with_1_mol_per_L_of_etchant": {"ωB97M-V": 3.7, "PBE0-D3(BJ)": 4.4, "r²SCAN-D4": 4.5, "LC-ωPBE-D3(BJ)": 3.5, "ωB97M-V in C-PCM": 2.8}}, {"celsius": 80, "barrier_by_ωB97M-V_kJ_per_mol": 52.5, "log10_of_the_rate_per_second_with_1_mol_per_L_of_etchant": {"ωB97M-V": 5.1, "PBE0-D3(BJ)": 5.6, "r²SCAN-D4": 5.8, "LC-ωPBE-D3(BJ)": 5.0, "ωB97M-V in C-PCM": 4.4}}, {"celsius": 160, "barrier_by_ωB97M-V_kJ_per_mol": 53.1, "log10_of_the_rate_per_second_with_1_mol_per_L_of_etchant": {"ωB97M-V": 6.5, "PBE0-D3(BJ)": 6.7, "r²SCAN-D4": 7.1, "LC-ωPBE-D3(BJ)": 6.4, "ωB97M-V in C-PCM": 6.0}}], "another_path": {"mechanism": "binding first: the metal takes a new group, beside its waters or in place of one, and the bond breaks afterwards", "points": ["the reactants' complex", "saddle 1", "intermediate 1", {"point": "saddle 2", "what": "Between the two ends of its descents, H36 moves from O13 to O5.", "unstable_mode_per_cm": "647i", "that_mode_mostly_changes": ["O13–H36", "O5–H36"], "free_energy_at_25_C_kJ_per_mol": {"ωB97M-V": -135.7, "PBE0-D3(BJ)": -110.7, "r²SCAN-D4": -131.5, "LC-ωPBE-D3(BJ)": -137.8, "ωB97M-V in C-PCM": -148.9}, "energy_without_thermal_terms_by_ωB97M-V_kJ_per_mol": -221.7, "note": "By ωB97M-V, with the thermal terms, it lies under a neighbouring minimum, and so is no barrier from that side.", "centre": "Hf6", "centre's_charge": 1.76, "centre's_neighbours": [{"atoms": "Hf6–O5", "group": "OH₂(Hf), which leaves", "length_ang": 2.324, "bond_order": 0.31, "charge": -0.74, "hydrogen_bonds_accepted": 0}, {"atoms": "Hf6–O7", "group": "OH", "length_ang": 2.076, "bond_order": 0.64, "charge": -0.85, "hydrogen_bonds_accepted": 1, "angle_from_the_leaving_atom": 78}, {"atoms": "Hf6–O8", "group": "OH", "length_ang": 2.057, "bond_order": 0.69, "charge": -0.83, "hydrogen_bonds_accepted": 1, "angle_from_the_leaving_atom": 102}, {"atoms": "Hf6–O9", "group": "OH", "length_ang": 1.993, "bond_order": 0.91, "charge": -0.83, "hydrogen_bonds_accepted": 0, "angle_from_the_leaving_atom": 164}, {"atoms": "Hf6–O14", "group": "O(P)", "length_ang": 2.097, "bond_order": 0.6, "charge": -0.96, "hydrogen_bonds_accepted": 0, "angle_from_the_leaving_atom": 78}, {"atoms": "Hf6–O15", "group": "OH₂", "length_ang": 2.267, "bond_order": 0.36, "charge": -0.72, "hydrogen_bonds_accepted": 0, "angle_from_the_leaving_atom": 80}], "other_changing_bonds": [{"atoms": "O5–H36", "length_ang": 1.171, "bond_order": 0.45}, {"atoms": "O13–H36", "length_ang": 1.26, "bond_order": 0.38}]}, {"point": "intermediate 2", "what": "an intermediate with the bond whole, and a new group other than water on the metal", "molecules": "Hf₂H₁₅PO₁₄ + 3 H₂O", "free_energy_at_25_C_kJ_per_mol": {"ωB97M-V": -130.2, "PBE0-D3(BJ)": -104.8, "r²SCAN-D4": -124.0, "LC-ωPBE-D3(BJ)": -131.0, "ωB97M-V in C-PCM": -138.2}, "energy_without_thermal_terms_by_ωB97M-V_kJ_per_mol": -222.2, "centre": "Hf6", "centre's_charge": 1.76, "centre's_neighbours": [{"atoms": "Hf6–O5", "group": "OH₂(Hf), which leaves", "length_ang": 2.373, "bond_order": 0.27, "charge": -0.7, "hydrogen_bonds_accepted": 0}, {"atoms": "Hf6–O7", "group": "OH", "length_ang": 2.073, "bond_order": 0.65, "charge": -0.85, "hydrogen_bonds_accepted": 1, "angle_from_the_leaving_atom": 76}, {"atoms": "Hf6–O8", "group": "OH", "length_ang": 2.057, "bond_order": 0.7, "charge": -0.83, "hydrogen_bonds_accepted": 1, "angle_from_the_leaving_atom": 100}, {"atoms": "Hf6–O9", "group": "OH", "length_ang": 1.99, "bond_order": 0.91, "charge": -0.83, "hydrogen_bonds_accepted": 0, "angle_from_the_leaving_atom": 165}, {"atoms": "Hf6–O14", "group": "O(P)", "length_ang": 2.081, "bond_order": 0.63, "charge": -0.96, "hydrogen_bonds_accepted": 0, "angle_from_the_leaving_atom": 78}, {"atoms": "Hf6–O15", "group": "OH₂", "length_ang": 2.259, "bond_order": 0.37, "charge": -0.72, "hydrogen_bonds_accepted": 0, "angle_from_the_leaving_atom": 79}]}, {"point": "saddle 3", "what": "Between the two ends of its descents, Hf6–O5 breaks.", "unstable_mode_per_cm": "78i", "that_mode_mostly_changes": ["O5–Hf6"], "free_energy_at_25_C_kJ_per_mol": {"ωB97M-V": -113.3, "PBE0-D3(BJ)": -74.7, "r²SCAN-D4": -100.7, "LC-ωPBE-D3(BJ)": -109.6, "ωB97M-V in C-PCM": -134.4}, "energy_without_thermal_terms_by_ωB97M-V_kJ_per_mol": -206.4, "centre": "Hf6", "centre's_charge": 1.75, "centre's_neighbours": [{"atoms": "Hf6–O5", "group": "OH₂(Hf), which leaves", "length_ang": 2.954, "bond_order": 0.1, "charge": -0.7, "hydrogen_bonds_accepted": 0}, {"atoms": "Hf6–O7", "group": "OH₂", "length_ang": 2.191, "bond_order": 0.46, "charge": -0.69, "hydrogen_bonds_accepted": 0, "angle_from_the_leaving_atom": 146}, {"atoms": "Hf6–O8", "group": "OH", "length_ang": 2.07, "bond_order": 0.66, "charge": -0.85, "hydrogen_bonds_accepted": 1, "angle_from_the_leaving_atom": 93}, {"atoms": "Hf6–O9", "group": "OH₂", "length_ang": 2.304, "bond_order": 0.33, "charge": -0.68, "hydrogen_bonds_accepted": 0, "angle_from_the_leaving_atom": 139}, {"atoms": "Hf6–O14", "group": "O(P)", "length_ang": 2.025, "bond_order": 0.73, "charge": -0.93, "hydrogen_bonds_accepted": 0, "angle_from_the_leaving_atom": 68}, {"atoms": "Hf6–O15", "group": "OH", "length_ang": 1.998, "bond_order": 0.86, "charge": -0.85, "hydrogen_bonds_accepted": 0, "angle_from_the_leaving_atom": 78}, {"atoms": "Hf6–O17", "group": "OH₂", "length_ang": 2.239, "bond_order": 0.4, "charge": -0.72, "hydrogen_bonds_accepted": 0, "angle_from_the_leaving_atom": 65}]}, "the products' complex"], "barrier_at_25_C_kJ_per_mol": {"ωB97M-V": 59.4, "PBE0-D3(BJ)": 67.2, "r²SCAN-D4": 59.0, "LC-ωPBE-D3(BJ)": 61.4, "ωB97M-V in C-PCM": 73.0}}, "other_minima": [{"point": "intermediate 3", "what": "an intermediate with the bond whole, and a new group other than water on the metal", "molecules": "Hf₂H₁₅PO₁₄ + 3 H₂O", "free_energy_at_25_C_kJ_per_mol": {"ωB97M-V": -166.7, "PBE0-D3(BJ)": -137.6, "r²SCAN-D4": -156.4, "LC-ωPBE-D3(BJ)": -163.3, "ωB97M-V in C-PCM": -207.4}, "energy_without_thermal_terms_by_ωB97M-V_kJ_per_mol": -266.1, "centre": "Hf6", "centre's_charge": 1.68, "centre's_neighbours": [{"atoms": "Hf6–O5", "group": "O(Hf), which leaves", "length_ang": 1.957, "bond_order": 0.94, "charge": -0.83, "hydrogen_bonds_accepted": 0}, {"atoms": "Hf6–O7", "group": "OH", "length_ang": 2.071, "bond_order": 0.68, "charge": -0.88, "hydrogen_bonds_accepted": 1, "angle_from_the_leaving_atom": 95}, {"atoms": "Hf6–O8", "group": "OH₂", "length_ang": 2.316, "bond_order": 0.32, "charge": -0.72, "hydrogen_bonds_accepted": 0, "angle_from_the_leaving_atom": 91}, {"atoms": "Hf6–O9", "group": "OH₂", "length_ang": 2.298, "bond_order": 0.33, "charge": -0.72, "hydrogen_bonds_accepted": 0, "angle_from_the_leaving_atom": 173}, {"atoms": "Hf6–O13", "group": "O(P)", "length_ang": 2.094, "bond_order": 0.58, "charge": -0.97, "hydrogen_bonds_accepted": 0, "angle_from_the_leaving_atom": 95}, {"atoms": "Hf6–O18", "group": "OH", "length_ang": 2.044, "bond_order": 0.75, "charge": -0.84, "hydrogen_bonds_accepted": 1, "angle_from_the_leaving_atom": 95}]}], "ways_into_side_wells": [{"from": "intermediate 1", "to": "intermediate 3", "point": "saddle 4", "what": "Between the two ends of its descents, H36 moves from O5 to O13.", "unstable_mode_per_cm": "767i", "that_mode_mostly_changes": ["O5–H36", "O13–H36"], "free_energy_at_25_C_kJ_per_mol": {"ωB97M-V": -151.4, "PBE0-D3(BJ)": -121.9, "r²SCAN-D4": -142.7, "LC-ωPBE-D3(BJ)": -150.1, "ωB97M-V in C-PCM": -180.2}, "energy_without_thermal_terms_by_ωB97M-V_kJ_per_mol": -237.5, "centre": "Hf6", "centre's_charge": 1.73, "centre's_neighbours": [{"atoms": "Hf6–O5", "group": "O(Hf), which leaves", "length_ang": 2.034, "bond_order": 0.74, "charge": -0.85, "hydrogen_bonds_accepted": 1}, {"atoms": "Hf6–O7", "group": "OH", "length_ang": 2.058, "bond_order": 0.7, "charge": -0.84, "hydrogen_bonds_accepted": 1, "angle_from_the_leaving_atom": 90}, {"atoms": "Hf6–O8", "group": "OH₂", "length_ang": 2.267, "bond_order": 0.36, "charge": -0.71, "hydrogen_bonds_accepted": 0, "angle_from_the_leaving_atom": 165}, {"atoms": "Hf6–O9", "group": "OH", "length_ang": 2.013, "bond_order": 0.84, "charge": -0.87, "hydrogen_bonds_accepted": 0, "angle_from_the_leaving_atom": 102}, {"atoms": "Hf6–O14", "group": "O(P)", "length_ang": 2.149, "bond_order": 0.51, "charge": -0.98, "hydrogen_bonds_accepted": 0, "angle_from_the_leaving_atom": 84}, {"atoms": "Hf6–O15", "group": "OH₂", "length_ang": 2.254, "bond_order": 0.36, "charge": -0.74, "hydrogen_bonds_accepted": 0, "angle_from_the_leaving_atom": 93}], "other_changing_bonds": [{"atoms": "O5–H36", "length_ang": 1.282, "bond_order": 0.34}, {"atoms": "O13–H36", "length_ang": 1.154, "bond_order": 0.48}], "other_imaginary_modes_counted_as_real_per_cm": ["6i"]}], "net_reaction": {"about": "That bond's reaction with the neutral reagent, between separate molecules in the continuum with no explicit water, each at 1 mol/L but for water, which is pure. Against eight measured equilibria, ωB97M-V's net reactions are 28 kJ/mol (109%) too favourable for the four in which HF replaces a borate's OH, and 6 (47%) off on average for the rest.", "smiles": "O=P(O)(O)O + [OH][Hf]([OH])([OH])[O][Hf]([OH])([OH])[OH] >> O=P(O)(O)[O][Hf]([OH])([OH])[OH] + [OH][Hf]([OH])([OH])[OH]", "free_energy_at_25_C_kJ_per_mol": {"ωB97M-V": -20.6, "PBE0-D3(BJ)": -20.7, "r²SCAN-D4": -17.9, "LC-ωPBE-D3(BJ)": -24.4, "CCSD(T)": -14.8, "ωB97M-V in C-PCM": -9.7}, "energy_without_thermal_terms_by_ωB97M-V_kJ_per_mol": -15.7}, "other_saddles_or_held_points": {"about": "These are the structures' own B3LYP-D4 energies, with no thermal terms, above the reactants' complex. None is on the paths above.", "list": [{"between": ["intermediate 1", "an intermediate with the bond whole, and a new group other than water on the metal"], "is_a_saddle": true, "energy_kJ_per_mol": 45.8, "changing_bonds_ang": ["O–H 1.58", "O–H 1.21", "O–H 1.02", "O–H 1.21"]}, {"between": ["the reactants' complex", "an intermediate with the bond whole, and a new group other than water on the metal"], "is_a_saddle": true, "energy_kJ_per_mol": 57.8, "changing_bonds_ang": ["Hf–O 3.04"]}]}, "starts_in_the_search": 9277, "doubts": ["Some of these results are doubtful; see the notes after them."], "series": ["M(OH)₃–OM(OH)₃, in which what changes is the element M", "Hf(OH)₃ bound to a metal through O, in which what changes is the group that leaves", "Hf(OH)₃–OHf(OH)₃ with each etchant"], "structures_ang": {"the separate cluster": ["O -1.800 1.002 2.934", "Hf -0.548 -0.175 1.911", "O -1.511 -1.560 0.855", "O 0.728 -0.978 3.224", "O 0.408 0.819 0.498", "Hf 0.603 0.547 -1.441", "O 2.437 0.015 -1.981", "O -0.698 -0.933 -1.832", "O 0.066 2.229 -2.377", "H -2.575 1.449 2.565", "H -1.360 -1.530 -0.115", "H 1.362 -1.684 3.034", "H 3.184 -0.222 -1.414", "H -0.691 -1.492 -2.621", "H 0.396 2.512 -3.241"], "the reactants' complex": ["O 3.097 -1.883 1.926", "Hf 1.382 -1.182 1.159", "O 1.810 -1.107 -0.864", "O 2.367 0.802 1.522", "O -0.332 -0.006 0.587", "Hf -0.657 2.003 -0.119", "O -2.069 2.189 1.337", "O 0.914 1.348 -1.667", "O -1.053 3.595 -1.252", "O -0.844 -3.793 -0.981", "P -1.418 -2.568 -1.820", "O -0.126 -1.896 -2.513", "O -2.288 -3.083 -2.916", "O -2.026 -1.563 -0.853", "O -2.091 0.956 -1.547", "O 0.906 2.813 0.934", "O -0.567 0.522 -3.801", "O 0.511 -0.847 3.208", "O 0.435 -2.986 1.111", "O -1.307 0.995 3.631", "H 3.891 -1.432 2.239", "H 2.668 -1.414 -1.193", "H 1.837 1.656 1.342", "H -2.651 2.957 1.420", "H 1.339 0.484 -1.414", "H -1.501 3.790 -2.084", "H 0.514 1.183 -2.554", "H 0.601 -1.608 -1.877", "H -0.430 -0.423 -3.564", "H -1.764 0.972 -2.474", "H -2.180 -0.024 -1.337", "H 1.454 3.513 0.550", "H 2.868 0.925 2.342", "H -0.174 -0.121 3.368", "H -0.517 0.582 -4.767", "H -0.964 -0.645 0.160", "H 1.095 -0.872 3.981", "H 0.194 -3.482 1.906", "H -0.977 1.694 4.216", "H -0.345 -3.508 -0.141", "H -1.601 1.464 2.801"], "saddle 1": ["O -2.328 -1.985 0.425", "Hf -0.102 -2.299 0.672", "O -0.165 -2.116 2.698", "O -0.482 -4.245 0.496", "O -0.172 -0.135 0.557", "Hf 1.049 1.396 -0.397", "O 2.677 0.139 0.597", "O 1.659 0.033 -1.822", "O -0.759 2.687 0.010", "O -3.359 1.188 -3.168", "P -2.421 0.672 -1.940", "O -2.906 1.476 -0.743", "O -2.633 -0.841 -1.827", "O -0.970 0.992 -2.285", "O 0.973 1.955 1.900", "O 0.836 2.670 -2.308", "O 2.501 2.803 -0.266", "O 0.890 0.089 3.775", "O -0.103 -1.988 -1.597", "O 1.933 -2.354 0.488", "H -2.561 -1.506 -0.451", "H -0.287 -2.867 3.296", "H -1.191 -4.846 0.237", "H 1.787 -0.139 4.064", "H 1.543 0.305 -2.743", "H -1.658 2.268 -0.251", "H 2.468 -0.851 0.561", "H -0.974 -1.607 -1.875", "H -0.798 2.861 0.965", "H 1.607 2.616 2.215", "H 0.938 1.236 2.600", "H -0.035 2.265 -2.593", "H 0.687 3.614 -2.144", "H -2.878 -2.782 0.472", "H 3.113 2.841 0.481", "H -0.958 0.242 0.977", "H 0.512 -0.757 3.403", "H 0.570 -1.263 -1.775", "H 2.826 0.347 1.532", "H -3.203 0.701 -3.994", "H 2.378 -2.813 -0.239"], "intermediate 1": ["O 1.102 0.478 -2.322", "Hf -0.993 1.186 -1.984", "O -1.226 2.165 -3.708", "O -1.390 -0.684 -3.279", "O -1.124 -0.433 -0.530", "Hf -0.107 -1.299 1.131", "O -1.771 -2.016 1.958", "O 0.932 -1.876 3.008", "O 0.450 -2.946 0.065", "O 2.980 1.239 -0.707", "P 2.505 1.001 0.713", "O 3.566 0.990 1.784", "O 1.657 -0.309 0.750", "O 1.462 2.172 1.104", "O -2.941 1.702 1.374", "O 3.107 -0.691 3.776", "O 0.680 -2.218 -2.510", "O -0.627 0.661 2.184", "O -0.095 2.668 -0.906", "O -2.906 1.504 -1.325", "H 1.859 0.790 -1.718", "H -1.670 1.940 -4.535", "H -1.379 -0.545 -4.239", "H -1.508 1.052 1.907", "H 1.792 -1.433 3.323", "H 0.003 -3.798 0.170", "H 1.155 -2.884 -3.029", "H 1.176 -0.503 -2.405", "H -2.363 -1.875 2.706", "H -2.984 1.622 0.381", "H -3.701 1.200 1.705", "H -0.726 -1.401 -3.089", "H 3.858 -1.302 3.826", "H -2.013 -0.819 -0.585", "H 0.614 -2.569 -1.577", "H 0.052 1.344 1.982", "H 0.419 -2.131 3.790", "H -0.569 3.501 -0.764", "H 3.326 -0.055 3.031", "H 0.861 2.414 0.320", "H -3.464 2.155 -1.774"], "held point 1": ["O -0.483 1.548 0.699", "Hf -0.885 1.296 -1.485", "O -2.644 2.184 -1.095", "O 0.269 3.246 -1.498", "O -1.394 -0.651 -1.068", "Hf 0.615 -2.785 -0.123", "O -1.143 -3.653 -0.499", "O 1.638 -4.451 0.251", "O 1.163 -2.160 -1.986", "O 2.915 0.825 0.351", "P 2.444 -0.218 1.341", "O 3.700 -0.457 2.319", "O 2.159 -1.568 0.639", "O 1.226 0.178 2.166", "O 2.154 3.396 0.313", "O -2.801 -1.074 1.119", "O -2.894 1.545 1.878", "O -0.342 -1.943 1.701", "O 1.223 0.522 -1.704", "O -1.077 1.327 -3.463", "H 0.184 1.043 1.251", "H -3.043 2.214 -0.212", "H 0.628 3.528 -2.354", "H -1.304 -1.700 1.616", "H -2.398 -0.926 0.211", "H 0.620 -2.392 -2.754", "H -3.010 0.574 1.731", "H -1.316 1.613 1.238", "H -2.064 -3.393 -0.375", "H 2.484 2.460 0.388", "H 2.925 3.923 0.055", "H 1.014 3.348 -0.821", "H -3.543 -1.685 0.998", "H -1.610 -1.255 -1.792", "H -2.979 1.681 2.834", "H 0.141 -1.129 2.022", "H 1.247 -5.331 0.153", "H 1.896 0.696 -0.990", "H 3.529 -1.095 3.032", "H 1.247 -0.464 -1.870", "H -0.491 1.182 -4.217"], "the products' complex": ["O -0.005 -2.855 -3.923", "Hf 0.438 -1.105 -3.038", "O 1.844 -2.167 -1.619", "O 1.753 -0.589 -4.447", "O 1.247 0.534 -1.739", "Hf 0.432 -0.645 1.852", "O 2.024 -0.653 0.504", "O -0.358 -2.341 1.026", "O 1.432 -1.468 3.370", "O -2.366 0.813 -1.270", "P -1.507 1.609 -0.166", "O -2.469 2.441 0.644", "O -0.425 2.385 -0.913", "O -0.845 0.515 0.715", "O 1.214 1.366 2.565", "O -1.050 -1.755 -1.420", "O -2.836 1.662 3.148", "O 1.516 3.217 0.732", "O -1.117 0.149 -3.482", "O -1.201 -0.352 3.367", "H -0.645 -3.502 -3.596", "H 1.667 -3.106 -1.450", "H 1.978 -1.052 -5.265", "H 2.915 -0.413 0.799", "H -0.016 -3.226 1.216", "H 1.475 -1.469 4.334", "H -1.858 0.416 3.300", "H 1.986 -1.718 -0.725", "H -3.765 1.399 3.239", "H 1.998 1.357 3.136", "H 1.346 2.108 1.892", "H -0.739 -2.065 -0.510", "H -1.739 -1.091 -1.229", "H 0.788 2.979 0.093", "H -2.736 1.969 2.198", "H 0.623 1.291 -1.514", "H 1.303 4.108 1.047", "H -1.018 0.833 -4.159", "H 1.616 0.236 -0.861", "H -1.897 0.678 -2.156", "H -1.007 -0.494 4.306"], "saddle 2": ["O 0.451 -2.261 -4.044", "Hf 0.320 -1.067 -2.461", "O 1.837 -2.302 -1.397", "O 1.598 0.329 -3.167", "O 0.551 0.027 -0.429", "Hf 0.153 -0.980 1.628", "O 1.994 -1.778 1.092", "O -0.844 -2.694 1.079", "O 0.114 -1.413 3.572", "O -3.052 0.355 -0.771", "P -2.254 1.133 0.366", "O -3.192 2.058 1.078", "O -1.060 1.835 -0.340", "O -1.638 0.064 1.314", "O 1.184 0.924 2.300", "O -1.095 -2.522 -1.466", "O -2.046 3.593 3.011", "O 0.301 3.262 1.571", "O -1.468 -0.118 -2.790", "O 2.939 1.130 -0.937", "H -0.034 -3.068 -4.261", "H 1.968 -2.171 -0.384", "H 1.984 0.328 -4.054", "H 2.383 -2.456 1.663", "H -0.451 -3.554 1.291", "H 0.484 -0.910 4.309", "H 2.626 0.980 -1.863", "H 1.885 -3.250 -1.590", "H -2.519 3.018 2.354", "H 1.472 0.969 3.225", "H 0.862 1.852 2.045", "H -1.031 -2.645 -0.454", "H -2.035 -2.409 -1.675", "H -0.159 2.901 0.776", "H -2.062 3.092 3.841", "H -0.170 0.950 -0.454", "H -0.449 3.463 2.182", "H -1.472 0.681 -3.337", "H 1.465 0.431 -0.440", "H -2.465 0.131 -1.572", "H 2.924 2.091 -0.811"], "intermediate 2": ["O 0.428 -2.261 -4.137", "Hf 0.343 -1.124 -2.523", "O 1.883 -2.313 -1.445", "O 1.629 0.289 -3.182", "O 0.593 0.011 -0.438", "Hf 0.155 -0.991 1.668", "O 1.928 -1.874 1.056", "O -0.907 -2.648 1.072", "O 0.097 -1.446 3.604", "O -3.001 0.345 -0.659", "P -2.200 1.210 0.423", "O -3.182 2.092 1.143", "O -1.069 1.931 -0.325", "O -1.538 0.191 1.405", "O 1.259 0.875 2.306", "O -0.985 -2.637 -1.494", "O -1.973 3.691 2.984", "O 0.385 3.209 1.580", "O -1.447 -0.165 -2.729", "O 2.974 1.001 -0.931", "H -0.161 -2.945 -4.481", "H 1.958 -2.206 -0.420", "H 2.017 0.310 -4.069", "H 2.309 -2.571 1.610", "H -1.823 -2.745 1.373", "H 0.385 -0.893 4.343", "H 2.679 0.888 -1.870", "H 1.937 -3.260 -1.648", "H -2.469 3.101 2.357", "H 1.624 0.915 3.203", "H 0.936 1.809 2.066", "H -0.967 -2.683 -0.473", "H -1.919 -2.599 -1.751", "H -0.097 2.854 0.791", "H -2.035 3.251 3.845", "H -0.023 0.845 -0.476", "H -0.353 3.454 2.188", "H -1.484 0.640 -3.266", "H 1.529 0.388 -0.460", "H -2.428 0.103 -1.455", "H 3.016 1.958 -0.785"], "saddle 3": ["O -0.284 -2.305 -4.100", "Hf 0.256 -0.980 -2.693", "O 0.993 -2.401 -1.333", "O 1.969 -0.403 -3.608", "O 0.994 0.362 -0.995", "Hf -0.153 -0.142 1.680", "O -1.411 0.638 3.295", "O -1.330 -1.705 1.003", "O 0.244 -1.445 3.538", "O -2.301 1.998 -1.539", "P -1.390 2.416 -0.294", "O -2.122 3.504 0.453", "O 0.002 2.753 -0.800", "O -1.302 1.126 0.598", "O 1.394 1.046 2.110", "O -1.677 -1.356 -1.533", "O 1.439 -1.582 1.042", "O 3.535 -0.105 -0.076", "O -0.960 0.619 -3.273", "O -2.704 2.831 2.944", "H 0.225 -3.012 -4.516", "H 0.707 -3.321 -1.421", "H 2.219 -0.716 -4.488", "H -1.919 1.521 3.169", "H -1.083 -2.630 1.141", "H 0.806 -2.214 3.342", "H -2.375 3.533 3.526", "H -1.167 0.565 4.231", "H 1.235 -1.991 0.118", "H 4.053 0.618 0.311", "H 2.350 1.030 1.985", "H -1.581 -1.521 -0.534", "H -2.387 -0.705 -1.640", "H 4.138 -0.550 -0.693", "H 2.306 -1.142 0.910", "H 0.722 1.337 -0.989", "H -0.515 -1.786 4.042", "H -0.595 1.223 -3.936", "H 1.946 0.303 -0.746", "H -1.786 1.461 -2.240", "H -2.491 3.132 2.010"], "intermediate 3": ["O 1.320 0.765 -2.392", "Hf -0.774 1.323 -1.913", "O -1.265 2.158 -3.682", "O -1.194 -0.601 -3.054", "O -0.990 0.055 -0.396", "Hf -0.311 -0.842 1.205", "O -1.187 -2.671 0.786", "O 1.427 -1.765 -0.015", "O 0.754 -1.874 2.960", "O 2.819 0.464 -0.332", "P 2.486 1.182 0.985", "O 3.601 1.166 1.999", "O 1.184 0.577 1.576", "O 2.152 2.710 0.652", "O -3.514 1.537 1.214", "O 3.143 -0.941 3.652", "O -0.467 -2.846 -1.818", "O -1.715 -0.033 2.450", "O 0.100 2.916 -0.977", "O -2.837 1.870 -1.295", "H 1.945 0.683 -1.582", "H -1.919 2.014 -4.377", "H -1.037 -0.667 -4.008", "H -1.822 -0.238 3.389", "H 2.059 -1.034 -0.266", "H 0.777 -2.842 3.020", "H -0.596 -3.712 -2.234", "H 1.437 -0.043 -2.917", "H -0.923 -3.481 1.245", "H 1.659 -1.537 3.240", "H -3.118 1.743 -0.330", "H -0.945 -1.477 -2.639", "H 3.343 -0.142 3.090", "H -4.380 1.109 1.301", "H -0.857 -2.908 -0.901", "H -2.876 0.942 1.700", "H 1.087 -2.170 -0.838", "H 0.182 3.759 -1.448", "H 3.158 -0.622 4.567", "H 1.365 2.809 0.023", "H -3.273 2.663 -1.641"], "saddle 4": ["O 1.276 -0.788 -4.102", "Hf 0.862 -0.374 -2.172", "O 2.833 -1.347 -1.495", "O 2.043 1.512 -2.676", "O 0.991 0.487 -0.274", "Hf 0.831 -0.397 1.550", "O 2.338 -1.712 1.064", "O 0.092 -1.402 3.443", "O 1.967 0.814 2.688", "O -2.421 1.140 -0.266", "P -1.527 1.904 0.829", "O -2.361 2.922 1.523", "O -0.319 2.504 0.028", "O -0.931 0.817 1.753", "O -0.582 -1.981 0.794", "O 0.131 -2.236 -1.700", "O -3.197 -1.257 0.916", "O -2.533 -1.663 3.576", "O -1.025 0.418 -2.331", "O 0.950 3.821 -1.977", "H 1.777 -0.350 -4.801", "H 3.637 -0.815 -1.609", "H 2.310 1.613 -3.602", "H 2.403 -2.628 1.369", "H -0.907 -1.510 3.531", "H 1.639 1.535 3.242", "H 1.678 2.404 -2.389", "H 2.753 -1.539 -0.504", "H -3.881 -1.746 0.436", "H -0.361 -2.180 -0.171", "H -1.553 -1.791 0.826", "H 0.405 -1.013 4.275", "H 0.675 -3.025 -1.834", "H -2.924 -0.985 4.149", "H -3.088 -0.395 0.452", "H 0.382 1.612 -0.185", "H 1.570 4.457 -1.588", "H -1.561 0.283 -3.125", "H 0.386 3.518 -1.228", "H -1.890 0.836 -1.088", "H -2.869 -1.462 2.672"]}, "notes_on_the_results": {"doubts": ["The highest point of the climb is held point 1, and no saddle, so the barrier is only a rough one."]}, "run_times": ["search by a learned potential (OrbMol-v2) plus a model of solvation (41 atoms): 1,380 s on 32 vCPUs (AMD EPYC).", "convergence of saddles, with the descents to their ends, by B3LYP-D4 in C-PCM water, in PySCF, 13 runs (41 atoms): 1,199 to 3,644 s each on 32 vCPUs (AMD EPYC, Intel Xeon).", "relaxation of the lowest candidates by B3LYP-D4 in C-PCM water, in PySCF, 12 runs (41 atoms): 200 to 2,281 s each on 32 vCPUs (AMD EPYC, Intel Xeon).", "search by a learned potential (OrbMol-v2) plus a model of solvation, 8 runs (14 to 41 atoms): 138 to 4,448 s each on 16 vCPUs (AMD EPYC, Intel Xeon).", "vibrations by B3LYP-D4 in C-PCM water, in PySCF, 26 runs (41 atoms): 1,633 to 5,707 s each on 32 vCPUs (AMD EPYC, Intel Xeon).", "def2-TZVPD single points in PySCF, in four functionals in SMD water, and in ωB97M-V also in C-PCM and a vacuum, 24 runs (41 atoms): 1,191 to 2,706 s each on 16 vCPUs (AMD EPYC, Intel Xeon).", "relaxed scan of a bond by B3LYP-D4 in C-PCM water, in PySCF (41 atoms): 1,332 s on 32 vCPUs (AMD EPYC).", "relaxation of the lowest candidates by B3LYP-D4 in C-PCM water, in PySCF, 4 runs (14 to 26 atoms): 258 to 778 s each on 8 vCPUs (AMD EPYC, Intel Xeon).", "vibrations by B3LYP-D4 in C-PCM water, in PySCF, 4 runs (14 to 26 atoms): 200 to 778 s each on 16 vCPUs (AMD EPYC, Intel Xeon).", "def2-TZVPD single points in PySCF, in four functionals in SMD water, and in ωB97M-V also in C-PCM and a vacuum, 6 runs (8 to 26 atoms): 140 to 909 s each on 4 vCPUs (AMD EPYC).", "search by a learned potential (OrbMol-v2) plus a model of solvation, 2 runs (8 to 9 atoms): 161 to 290 s each on 4 vCPUs (AMD EPYC).", "relaxation of the lowest candidates by B3LYP-D4 in C-PCM water, in PySCF, 2 runs (8 to 9 atoms): 66 to 189 s each on 4 vCPUs (AMD EPYC).", "vibrations by B3LYP-D4 in C-PCM water, in PySCF, 2 runs (8 to 9 atoms): 79 to 174 s each on 4 vCPUs (AMD EPYC)."]}